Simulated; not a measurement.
{"formula": "Au8In2Al3", "space_group": "Cmmm", "property": "orbital make-up of the electronic states", "method": {"name": "r²SCAN, with Löwdin's projections of the states", "program": "our DFT code", "known_error": "In our tests on 61 crystals, our DFT code and VASP agreed within 0.05 eV on a centre and 1 point on a share nine times in ten, but another choice of orbitals often changes a share by 10 to 60% of itself, and typically moves a centre by 0.1 eV, or by 0.3 for an early metal's d and 0.7 for a metal's p."}, "notes": ["Our DFT code projects the states on free atoms' orbitals, made orthogonal by Löwdin's method, and our own script averages over energy, so counts and shares are approximate.", "A shell's centre is the mean energy of the middle 80% of its filled states, over all its element's atoms, and its marks are the means around their 10% and 90% points. Its count includes its share of the bonds, so a formally empty shell has one too.", "Energies are from the Fermi level, and states are counted down to −12 eV, or −17 for In 5s, In 5p and Al 3p. A shell may have gaps between its marks, so its centre is a mean and needn't be a level. Weight in a distant band can pull a mark far out, and the centre too.", "Densities of states are of both spins, and are converged to about 5%, except beside narrow peaks and in dips. Those at the Fermi level are averaged over about 0.1 eV, so beside a steep edge they take in its tail.", "The rest of the states lies in shells that aren't named, such as most elements' outer s, or in no orbital, as between the atoms. Most metals' empty p shells aren't projected on, so their neighbours' counts and shares take in part of that weight.", "These states are calculated without spin–orbit coupling, which would split Au 5d and In 5p."], "values": {"filled_shells": {"Au 5d": {"electrons_per_atom": 9.6, "centre_eV": -5.14, "lower_mark_eV": -6.7, "upper_mark_eV": -3.6}, "In 5s": {"electrons_per_atom": 1.4, "centre_eV": -5.8, "lower_mark_eV": -8.4, "upper_mark_eV": -1.2}, "In 5p": {"electrons_per_atom": 2.3, "centre_eV": -3.42, "lower_mark_eV": -7.1, "upper_mark_eV": -0.5}, "Al 3p": {"electrons_per_atom": 2.4, "centre_eV": -4.8, "lower_mark_eV": -8.6, "upper_mark_eV": -0.8}}, "states_at_the_fermi_level_per_eV_per_atom": 0.3, "mean_states_per_eV_per_atom_in_ranges_from_the_fermi_level": {"−1.5 to 0 eV": 0.32, "−0.3 to 0 eV": 0.29, "0 to 0.3 eV": 0.3, "0 to 1.5 eV": 0.31}, "shares_at_the_fermi_level_percent": {"Al 3p": 24, "In 5p": 24, "Au 5d": 18, "In 5s": 6, "the rest": 29}, "states_at_the_fermi_level_per_eV_per_atom_of_its_element": {"Au 5d": 0.087, "In 5s": 0.12, "In 5p": 0.46, "Al 3p": 0.31}}, "structure": {"cell": {"a": 8.36, "b": 14.053, "c": 4.291}, "sites": [["Au", "4i", 0, 0.1165, 0], ["Au", "4i", 0, 0.386, 0], ["Au", "8q", 0.2399, 0.1093, 0.5], ["In", "4j", 0, 0.2515, 0.5], ["Al", "2c", 0.5, 0, 0.5], ["Al", "4g", 0.2392, 0, 0]], "relaxed_in": "r²SCAN", "starting_structure": "a calculated one from the Alexandria database"}, "ground_state": {"method": "r²SCAN", "program": "our DFT code", "energy_above_hull_meV_per_atom": 71, "magnetic_order": "none"}, "notes_on_the_results": {"notes": ["Within 1.5 eV of the Fermi level the density of states, per eV and atom and averaged over about 0.1 eV, is highest (0.37) at −0.90 eV. Within 1.5 eV of the Fermi level it is lowest (0.27) at −0.30 eV."]}, "run_times": {"this_property": ["Our DFT code, r²SCAN single point with density of states (13 atoms, 200 k-points, 1,215-point k-mesh for the density of states): 49 s on 16 vCPUs (Intel Xeon)."]}}